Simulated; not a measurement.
{"formula": "Bi2InO4F", "space_group": "C2/m", "property": "band gap", "method": {"name": "HSE06, without phonons or spin–orbit coupling, but for the values that name the coupling", "program": "dft", "known_error": "In our tests on 56 compounds of Tl, Pb or Bi, HSE06 without spin–orbit coupling missed the measured gap by 0.5 eV on average, and was usually too wide."}, "notes": ["HSE06's band edges were sought on its k-mesh, at points where the ground state's bands lie at or near their edges, and where its own levels pointed to a narrower gap. So a place that symmetry doesn't fix is usually taken from those bands, and is only rough.", "The change that spin–orbit coupling makes to the gap is from HSE06 made self-consistent with it.", "In our tests on 16 gaps under 4 eV, HSE06 with the coupling was 0.2 eV narrower than measured on average, and it can be 1 eV narrower in an ionic crystal.", "Coordinates of k are in the reciprocal axes of the conventional cell."], "structure": {"cell": {"a": 10.642, "b": 3.423, "c": 6.812, "beta": 114.89}, "sites": [["Bi", "4i", 0.1958, 0, 0.7023], ["In", "2a", 0, 0, 0], ["O", "4i", 0.1746, 0, 0.3223], ["O", "4i", 0.377, 0, 0.034], ["F", "2d", 0, 0.5, 0.5]], "relaxed_in": "r²SCAN", "starting_structure": "a calculated one, made by putting other elements into a structure from the Materials Project or the Crystallography Open Database and relaxing it with the learned potential PET-OMat"}, "values": {"band_gap_eV": 3.39, "gap_type": "indirect", "valence_top_at": "near k = (0.63, 0, −0.39)", "conduction_bottom_at": "near k = (0.64, 0, −0.52)", "least_direct_gap_eV": 3.45, "least_direct_gap_at": "near k = (0.65, 0, −0.48)", "band_gap_with_spin_orbit_eV": 3.16, "least_direct_gap_with_spin_orbit_eV": 3.22}, "ground_state": {"method": "r²SCAN", "program": "dft", "energy_above_hull_meV_per_atom": 51, "band_gap_eV": 2.73, "band_gap_with_spin_orbit_eV": 2.51, "magnetic_order": "none"}, "notes_on_the_results": {"notes": ["At their nearest, the two edges' k-points lie 0.13 Å⁻¹ apart."]}, "run_times": {"this_property": ["HSE06 single point with band energies, 2 runs (8 atoms): 7 s (36 k-points, bands at 3 k-points) and 12 s (108 k-points, bands at 7 k-points) on 16 vCPUs (AMD EPYC).", "HSE06+SOC single point with band energies (8 atoms, 36 k-points, bands at 3 k-points): 28 s on 16 vCPUs (AMD EPYC).", "Together these used 13 vCPU-minutes."]}}